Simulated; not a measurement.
{"formula": "HfZrRu2", "space_group": "P4/mmm", "property": "Bader charges", "method": {"name": "r²SCAN, with Bader's analysis of the density", "program": "our DFT code", "known_error": "In our tests on over 100 crystals, our DFT code's and VASP's mean charges of an element differed by 0.01 e in the median, and by about 0.3 e at most, in perchlorates, where our DFT code's match a calculation with all the electrons."}, "notes": ["A Bader charge is not an oxidation state: in a salt it's usually smaller, and in an alloy it also counts how the atoms share the space.", "Our own script averages the atoms' charges, and gives any maximum of the density on a bond between two like atoms of a non-metal or metalloid to those atoms.", "Electrons between the atoms, as in an electride, count as an atom's unless the density has a maximum there.", "The values leave out spin–orbit coupling."], "structure": {"cell": {"a": 4.589, "c": 3.244}, "sites": [["Hf", "1a", 0, 0, 0], ["Zr", "1c", 0.5, 0.5, 0], ["Ru", "2e", 0, 0.5, 0.5]], "relaxed_in": "r²SCAN", "starting_structure": "a calculated one from the Alexandria database"}, "values": {"mean_charges_e": {"Hf": 1.55, "Zr": 1.58, "Ru": -1.57}, "mean_basin_volumes_Å3": {"Hf": 13.1, "Zr": 12.8, "Ru": 21.2}}, "ground_state": {"method": "r²SCAN", "program": "our DFT code", "energy_above_hull_meV_per_atom": 2, "magnetic_order": "none"}, "run_times": {"this_property": ["Our DFT code, r²SCAN single point with Bader charges (4 atoms, 3,000 k-points): 22 s on 4 vCPUs (AMD EPYC)."]}}